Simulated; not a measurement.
{"series": "Al(C2H5)Cl* → AlCl* + C2H5*, on the clean faces of conductors", "what_changes": "the face", "about": "These values are gathered from the members' own records, and the series may have further members that aren't given here. A pair of members is compared in the methods that have both. The methods disagree on it if two put it in opposite orders, each by more than any stated margin, and it's otherwise too close to tell if one is within that margin. Signs are counted likewise. A percentage is null where the mean size is within the margin. Agreement between methods doesn't show that they're right.", "quantities": [{"quantity": "the reaction's energy, in eV", "methods_and_checks": ["Plane-wave PAW DFT. rev-vdW-DF2 made the structures and vibrations, from starts that learned potentials proposed, and r²SCAN+rVV10, optB88-vdW and RPBE are single points on those structures. optB88-vdW is close kin to rev-vdW-DF2, so their agreement shows little, and RPBE has no dispersion, so it binds large fragments too weakly. A star marks what is adsorbed. Each fragment is alone in its cell on a clean face, where a film that grows is crowded and rough. Energies are electronic, with no zero-point energy unless they say so. Against 9 binding energies of H, O and small molecules on Ru, Rh and Ir, derived from measurements, the mean absolute error was 0.33 eV (29% of the mean size) in rev-vdW-DF2, 0.49 (43%) in r²SCAN+rVV10, 0.33 (29%) in optB88-vdW and 0.29 (25%) in RPBE. In rev-vdW-DF2, all of them were too strong. RPBE's error is mostly that of NH₃ and two alkanes, which it binds too weakly or not at all. In rev-vdW-DF2, 7 differences between them of over 0.2 eV (0.61 on average) were 25% off, and 100% had the right sign. So rev-vdW-DF2 missed our pass mark (0.2 eV and 25%, with differences under 50% off and 85% right in sign). Trends between faces are barely tested. No measured case had a halogen, a precursor or a large ligand, or was on Mo or a compound. In all 26 whole reactions that were checked against tabulated enthalpies (of metal halides, carbonyls and RuO₄), all four methods put the way from the gaseous precursor to the film too far uphill, by a mean 1.6 to 1.9 eV a molecule (47% to 57% of the mean size). Their spread doesn't show this error, and how it's shared among the steps is unknown."], "members": [{"member": "Al₃Sc(111)", "rev-vdW-DF2": 0.33, "r²SCAN+rVV10": 0.2, "optB88-vdW": 0.4, "RPBE": 0.4}, {"member": "Al₃Ta(110)", "rev-vdW-DF2": 0.65, "r²SCAN+rVV10": 0.77, "optB88-vdW": 0.62, "RPBE": 0.56}, {"member": "Al₃Ti(110)", "rev-vdW-DF2": 0.46, "r²SCAN+rVV10": 0.51, "optB88-vdW": 0.45, "RPBE": 0.36}, {"member": "CoAl(110)", "rev-vdW-DF2": -0.18, "r²SCAN+rVV10": -0.27, "optB88-vdW": -0.06, "RPBE": -0.03}, {"member": "D0₂₃-ZrAl₃(110)", "rev-vdW-DF2": 0.4, "r²SCAN+rVV10": 0.37, "optB88-vdW": 0.4, "RPBE": 0.31}, {"member": "IrAl(110)", "rev-vdW-DF2": -0.2, "r²SCAN+rVV10": -0.29, "optB88-vdW": -0.12, "RPBE": -0.18}, {"member": "NiAl(100)", "rev-vdW-DF2": -0.52, "r²SCAN+rVV10": -0.55, "optB88-vdW": -0.53, "RPBE": -0.6}, {"member": "NiAl(110)", "rev-vdW-DF2": 0.6, "r²SCAN+rVV10": 0.64, "optB88-vdW": 0.59, "RPBE": 0.55}, {"member": "Ni₂Al₃(10-11)", "rev-vdW-DF2": -0.42, "r²SCAN+rVV10": -0.41, "optB88-vdW": -0.44, "RPBE": -0.54}, {"member": "RhAl(110)", "rev-vdW-DF2": 0.09, "r²SCAN+rVV10": 0.07, "optB88-vdW": 0.15, "RPBE": 0.12}, {"member": "RuAl(100)", "rev-vdW-DF2": 0.27, "r²SCAN+rVV10": 0.65, "optB88-vdW": 0.25, "RPBE": 0.31}, {"member": "RuAl(110)", "rev-vdW-DF2": -0.24, "r²SCAN+rVV10": -0.35, "optB88-vdW": -0.07, "RPBE": -0.15}, {"member": "γ-TiAl(110)", "rev-vdW-DF2": 0.36, "r²SCAN+rVV10": 0.39, "optB88-vdW": 0.35, "RPBE": 0.28}, {"member": "η₂-CuAl(001)", "rev-vdW-DF2": 0.0, "r²SCAN+rVV10": 0.13, "optB88-vdW": -0.02, "RPBE": 0.15}, {"member": "θ-CuAl₂(001)", "rev-vdW-DF2": 0.28, "r²SCAN+rVV10": 0.39, "optB88-vdW": 0.35, "RPBE": 0.36}, {"member": "θ-CuAl₂(101)", "rev-vdW-DF2": 0.08, "r²SCAN+rVV10": -0.04, "optB88-vdW": 0.15, "RPBE": -0.02}], "agreement": {"margin": 0.05, "all methods but RPBE": {"on_each_member's_sign": {"agree": 14, "disagree": 0, "too_close_to_tell": 2}, "on_each_pair's_order": {"agree": 97, "disagree": 7, "too_close_to_tell": 16}}, "all methods": {"on_each_member's_sign": {"agree": 13, "disagree": 0, "too_close_to_tell": 3}, "on_each_pair's_order": {"agree": 95, "disagree": 10, "too_close_to_tell": 15}}, "r²SCAN+rVV10 against rev-vdW-DF2": {"on_each_member's_sign": {"agree": 14, "disagree": 0, "too_close_to_tell": 2}, "on_each_pair's_order": {"agree": 103, "disagree": 6, "too_close_to_tell": 11}, "mean_difference": 0.0156, "mean_absolute_difference_as_percent_of_the_mean_size": 29.3, "mean_absolute_difference_in_changes_between_members_as_percent_of_their_mean_size": 33.5}, "optB88-vdW against rev-vdW-DF2": {"on_each_member's_sign": {"agree": 15, "disagree": 0, "too_close_to_tell": 1}, "on_each_pair's_order": {"agree": 104, "disagree": 0, "too_close_to_tell": 16}, "mean_difference": 0.0319, "mean_absolute_difference_as_percent_of_the_mean_size": 15.2, "mean_absolute_difference_in_changes_between_members_as_percent_of_their_mean_size": 15.8}, "RPBE against rev-vdW-DF2": {"on_each_member's_sign": {"agree": 13, "disagree": 0, "too_close_to_tell": 3}, "on_each_pair's_order": {"agree": 100, "disagree": 3, "too_close_to_tell": 17}, "mean_difference": -0.005, "mean_absolute_difference_as_percent_of_the_mean_size": 26.4, "mean_absolute_difference_in_changes_between_members_as_percent_of_their_mean_size": 26.0}}}, {"quantity": "the barrier, as the rise from the reactants to the highest of them, the top and the products, in eV", "methods_and_checks": ["Plane-wave PAW DFT. rev-vdW-DF2 made the structures and vibrations, from starts that learned potentials proposed, and r²SCAN+rVV10, optB88-vdW and RPBE are single points on those structures. optB88-vdW is close kin to rev-vdW-DF2, so their agreement shows little, and RPBE has no dispersion, so it binds large fragments too weakly. A star marks what is adsorbed. Each fragment is alone in its cell on a clean face, where a film that grows is crowded and rough. Energies are electronic, with no zero-point energy unless they say so. Against 15 barriers of small molecules on Ru, Rh, Ir and NiAl, derived from measurements (three are those of functionals that match molecular beams, one of them RPBE), the mean absolute error was 0.41 eV (46% of the mean size) in rev-vdW-DF2, 0.50 (55%) in r²SCAN+rVV10, 0.35 (39%) in optB88-vdW and 0.16 (18%) in RPBE. On average rev-vdW-DF2 put the 7 from the gas 0.56 eV (77%) too low, the 5 splittings on the surface 0.29 eV (31%) too low and the 3 recombinations 0.28 eV (22%) too high. In rev-vdW-DF2, 29 differences between them of over 0.2 eV (0.87 on average) were 58% off, and 86% had the right sign. So rev-vdW-DF2 missed our pass mark (0.2 eV and 25%, with differences under 50% off and 85% right in sign). RPBE met it. Trends between faces are barely tested. No measured case had a halogen, a precursor or a large ligand, or was on Mo or a silicide. In all 26 whole reactions that were checked against tabulated enthalpies (of metal halides, carbonyls and RuO₄), all four methods put the way from the gaseous precursor to the film too far uphill, by a mean 1.6 to 1.9 eV a molecule (47% to 57% of the mean size). Their spread doesn't show this error, and how it's shared among the steps is unknown."], "members": [{"member": "Al₃Sc(111)", "rev-vdW-DF2": 1.09, "r²SCAN+rVV10": 1.08, "optB88-vdW": 1.15, "RPBE": 1.25}, {"member": "Al₃Ta(110)", "note": "On the lowest proposed path DFT found no saddle, and its products relaxed straight back to the reactants. The path may rise further, so the barrier is a lower bound for it.", "rev-vdW-DF2": 0.65, "r²SCAN+rVV10": 0.77, "optB88-vdW": 0.62, "RPBE": 0.59}, {"member": "Al₃Ti(110)", "rev-vdW-DF2": 0.46, "r²SCAN+rVV10": 0.51, "optB88-vdW": 0.45, "RPBE": 0.44}, {"member": "CoAl(110)", "rev-vdW-DF2": 0.34, "r²SCAN+rVV10": 0.33, "optB88-vdW": 0.4, "RPBE": 0.47}, {"member": "D0₂₃-ZrAl₃(110)", "rev-vdW-DF2": 0.4, "r²SCAN+rVV10": 0.37, "optB88-vdW": 0.41, "RPBE": 0.43}, {"member": "IrAl(110)", "rev-vdW-DF2": 0.6, "r²SCAN+rVV10": 0.56, "optB88-vdW": 0.67, "RPBE": 0.7}, {"member": "NiAl(100)", "rev-vdW-DF2": 0.37, "r²SCAN+rVV10": 0.42, "optB88-vdW": 0.37, "RPBE": 0.47}, {"member": "NiAl(110)", "rev-vdW-DF2": 0.71, "r²SCAN+rVV10": 0.66, "optB88-vdW": 0.74, "RPBE": 0.86}, {"member": "Ni₂Al₃(10-11)", "rev-vdW-DF2": 0.36, "r²SCAN+rVV10": 0.35, "optB88-vdW": 0.37, "RPBE": 0.44}, {"member": "RhAl(110)", "rev-vdW-DF2": 0.53, "r²SCAN+rVV10": 0.44, "optB88-vdW": 0.57, "RPBE": 0.7}, {"member": "RuAl(100)", "rev-vdW-DF2": 0.56, "r²SCAN+rVV10": 0.96, "optB88-vdW": 0.51, "RPBE": 0.78}, {"member": "RuAl(110)", "rev-vdW-DF2": 0.25, "r²SCAN+rVV10": 0.2, "optB88-vdW": 0.35, "RPBE": 0.33}, {"member": "γ-TiAl(110)", "rev-vdW-DF2": 0.37, "r²SCAN+rVV10": 0.39, "optB88-vdW": 0.38, "RPBE": 0.43}, {"member": "η₂-CuAl(001)", "rev-vdW-DF2": 0.61, "r²SCAN+rVV10": 0.76, "optB88-vdW": 0.59, "RPBE": 0.66}, {"member": "θ-CuAl₂(001)", "rev-vdW-DF2": 0.57, "r²SCAN+rVV10": 0.63, "optB88-vdW": 0.56, "RPBE": 0.61}, {"member": "θ-CuAl₂(101)", "rev-vdW-DF2": 0.78, "r²SCAN+rVV10": 0.63, "optB88-vdW": 0.82, "RPBE": 0.89}], "agreement": {"margin": 0.05, "all methods but RPBE": {"on_each_member's_sign": {"agree": 16, "disagree": 0}, "on_each_pair's_order": {"agree": 78, "disagree": 13, "too_close_to_tell": 29}}, "all methods": {"on_each_member's_sign": {"agree": 16, "disagree": 0}, "on_each_pair's_order": {"agree": 73, "disagree": 16, "too_close_to_tell": 31}}, "r²SCAN+rVV10 against rev-vdW-DF2": {"on_each_member's_sign": {"agree": 16, "disagree": 0}, "on_each_pair's_order": {"agree": 86, "disagree": 8, "too_close_to_tell": 26}, "mean_difference": 0.0256, "mean_absolute_difference_as_percent_of_the_mean_size": 14.9, "mean_absolute_difference_in_changes_between_members_as_percent_of_their_mean_size": 55.4}, "optB88-vdW against rev-vdW-DF2": {"on_each_member's_sign": {"agree": 16, "disagree": 0}, "on_each_pair's_order": {"agree": 92, "disagree": 0, "too_close_to_tell": 28}, "mean_difference": 0.0194, "mean_absolute_difference_as_percent_of_the_mean_size": 6.4, "mean_absolute_difference_in_changes_between_members_as_percent_of_their_mean_size": 20.4}, "RPBE against rev-vdW-DF2": {"on_each_member's_sign": {"agree": 16, "disagree": 0}, "on_each_pair's_order": {"agree": 89, "disagree": 2, "too_close_to_tell": 29}, "mean_difference": 0.0875, "mean_absolute_difference_as_percent_of_the_mean_size": 18.0, "mean_absolute_difference_in_changes_between_members_as_percent_of_their_mean_size": 36.0}}}]}